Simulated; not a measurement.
{"title": "Diffusion of Bi through Ag, by vacancies", "series": ["Bi in elemental metals, on the host's site", "Guests in Ag, on the host's site"], "method": "Plane-wave PAW DFT in our DFT code, in a neutral periodic cell of the ideal crystal, of fixed size, at 0 K, with no zero-point energy or spin–orbit coupling. The learned potential PET-MAD-S 1.6 proposed starting structures, and gives none of the values. r²SCAN relaxed them with quicker settings: a 2×2×2 k-mesh, a smearing of 0.2 eV, coarser grids, larger cores for a host's late metals, and plane waves that fade out around 390 eV. r²SCAN's energies are single points at those structures, on a 6×6×6 mesh (interpolated from a coarser one) with that cutoff at 450 eV and a search for lower electronic and magnetic states, and are extrapolated from a smearing of 0.1 eV to none. PBEsol, RPBE and optB86b-vdW gave single points on the coarse mesh, with spin only where r²SCAN has moments and with those structures stretched to each one's own lattice, and take r²SCAN's correction for the mesh.", "search": "The potential found 3 forms and tried 17 paths between them. r²SCAN then made 4 relaxations, screened the saddles that could matter by single points, and made 4 climbing-image elastic bands, from bent starts. No saddle's vibrations were calculated. The search allows one vacancy, within 5.3 Å of the guest, and at most one host atom on a wrong site, so it leaves out clusters of vacancies. This is diffusion through the perfect lattice, while in a real film grain boundaries are often much faster.", "definitions": "The migration barrier is the highest saddle of the lowest path found on which the guest can travel without end, over the defect's lowest form. The pair has to travel as a whole, so the vacancy must also get round the guest, or leave it and come back. A binding energy is positive where the two attract. The activation energies are the highest saddle over the lone guest on its site, with and without the cost of making the vacancy, and hold at low temperature while few guests are paired. But where a vacancy costs less than the binding energy, most guests on these sites are paired in equilibrium, so the one with equilibrium vacancies counts from the pair, and equals the migration barrier. Clusters aren't allowed for. A guest that prefers another sort of site has to pay that difference too. A removed host atom joins the host. A relaxation volume is by how much the defect would swell a free crystal, and directions are on the conventional cell's three axes.", "known_errors": "Against measurements, the main method's activation energies were 7% off on average (0.23 eV, and at worst 32% too low, for Pt in Pt) for self-diffusion in 9 metals, and 6% off on average (0.22 eV, and at worst 17% too high, for Al in Zr) for 14 solutes in Ni, W, Ti and Zr. Differences between guests in one host were off by 0.28 eV, which is 74% of their mean size, and 10 of the 11 over 0.3 eV had the right sign. That misses our mark for the differences. The barrier wasn't checked apart from the other terms. In tests, a final mesh 1.6 times as dense moved 9 barriers by 0.01 eV on average (0.4% of their size, and 0.03 eV at most), and 21 vacancies' formation energies by 0.03 eV on average (1.4% of their size, and 0.13 eV at most). Cells of twice the size moved 14 barriers by 0.09 eV on average (3.0% of their size, and 0.39 eV at most), and 12 vacancies' formation energies by 0.07 eV on average (2.3% of their size, and 0.29 eV at most). VASP in our DFT code's place moved 7 barriers by 0.01 eV on average (0.3% of their size, and 0.02 eV at most), and 4 vacancies' formation energies by 0.01 eV on average (0.3% of their size, and 0.02 eV at most). The search can miss a lower path or form. Of 53 routes that a test searched again, twice as hard and with other potentials, 4 ended with a saddle or a resting form over 0.1 eV lower, and 2 with one that much higher, by up to 23% of the barrier. Binding energies are less sure in proportion. The denser mesh moved 7 of them by 0.03 eV on average (9% of their size, and 0.06 eV at most), and the larger cells moved 10 by 0.04 eV (10%, and 0.14 eV at most).", "host": {"name": "Ag", "structure": "face-centred cubic", "space_group": "Fm-3m (225)", "r²SCAN lattice constants, Å": [4.105, 4.105, 4.105], "r²SCAN bulk modulus, GPa": 104, "supercell": "108 sites, at least 12.31 Å from their images"}, "values": {"migration barrier, eV": {"r²SCAN": 0.64, "PBEsol": 0.74, "RPBE": 0.54, "optB86b-vdW": 0.67}, "vacancy's formation energy, eV": {"r²SCAN": 0.84, "PBEsol": 0.99, "RPBE": 0.64, "optB86b-vdW": 0.95}, "activation energy with equilibrium vacancies, eV": {"r²SCAN": 1.23, "PBEsol": 1.54, "RPBE": 0.98, "optB86b-vdW": 1.39}, "binding energy of the lowest pair, eV": {"r²SCAN": 0.26, "PBEsol": 0.2, "RPBE": 0.19, "optB86b-vdW": 0.22}, "activation energy at a fixed concentration of vacancies, eV": {"r²SCAN": 0.39, "PBEsol": 0.55, "RPBE": 0.35, "optB86b-vdW": 0.44}, "r²SCAN binding energy of a pair 5.03 Å apart, partly with the quicker settings, eV": 0.03, "the path's highest hop that moves the guest": {"in which": "the guest moves 2.51 Å", "its top over the lowest pair, eV": {"r²SCAN": 0.44, "PBEsol": 0.47, "RPBE": 0.4, "optB86b-vdW": 0.43}}, "directions": "That barrier is for travel in all three dimensions.", "agreement": "r²SCAN, PBEsol, RPBE and optB86b-vdW put the migration barrier from 0.54 to 0.74 eV, a spread of 31% of r²SCAN's value."}, "rates": {"about": "Each is log₁₀ of a rate in s⁻¹, as ν exp(−E/kT) with that functional's energy. ν is 1.9 THz, the frequency in a sine-shaped well of the limiting hop's r²SCAN height, length and mass. That leaves out the entropy and the number of equivalent hops, which can add two or more decades, and an error of 0.1 eV is 0.75 decades at 400 °C.", "one pair's passages over the highest saddle": {"100 °C": {"r²SCAN": 3.6, "PBEsol": 2.3, "RPBE": 5.0, "optB86b-vdW": 3.3}, "400 °C": {"r²SCAN": 7.5, "PBEsol": 6.7, "RPBE": 8.2, "optB86b-vdW": 7.3}, "800 °C": {"r²SCAN": 9.3, "PBEsol": 8.8, "RPBE": 9.7, "optB86b-vdW": 9.1}}, "one guest atom's, with equilibrium vacancies": {"100 °C": {"r²SCAN": -4.3, "PBEsol": -8.5, "RPBE": -1.0, "optB86b-vdW": -6.5}, "400 °C": {"r²SCAN": 3.1, "PBEsol": 0.8, "RPBE": 4.9, "optB86b-vdW": 1.9}, "800 °C": {"r²SCAN": 6.5, "PBEsol": 5.1, "RPBE": 7.7, "optB86b-vdW": 5.8}}}, "the lowest form, in r²SCAN": {"form": "The guest is on a site of Ag, 0.2 Å from its centre. Empty site: Ag (2.7 Å from the guest).", "guest's nearest atoms' distances, Å": {"Ag": [2.92, 2.92, 2.92, 2.93, 2.99, 2.99, 3.06, 3.06, 3.06, 3.07, 3.1]}, "guest's Bader charge, e": 0.18, "guest's Bader volume, Å³": 24.6, "guest's moment, μB": 0.0, "relaxation volume, Å³": 5.9, "atoms around the guest (x y z from it, Å)": "Ag 0.13 -1.99 -2.14; Ag -1.99 0.13 2.14; Ag -1.99 0.13 -2.14; Ag 0.13 -1.99 2.14; Ag -1.98 2.24 0.00; Ag 2.24 -1.98 0.00; Ag 0.13 2.23 -2.09; Ag 2.23 0.13 -2.10; Ag 0.13 2.23 2.10; Ag 2.23 0.13 2.10; Ag 2.19 2.19 0.00"}, "the highest saddle, in r²SCAN": {"on a hop in which": "an atom of Ag moves 2.76 Å", "that atom's nearest atoms' distances, Å": {"Ag": [2.68, 2.69, 2.7, 2.7, 3.11, 3.14, 3.15, 3.16]}, "guest's nearest atoms' distances, Å": {"Ag": [2.93, 2.93, 2.94, 2.96, 3.0, 3.0, 3.04, 3.05, 3.06, 3.07, 3.08, 3.64]}, "guest's Bader charge, e": 0.19, "guest's Bader volume, Å³": 23.9, "guest's moment, μB": 0.0, "relaxation volume, Å³": 9.0, "atoms around the guest (x y z from it, Å)": "Ag 2.13 -2.01 0.12; Ag -2.10 0.04 -2.04; Ag 2.13 0.11 -2.02; Ag -2.18 -1.98 0.28; Ag 0.00 2.22 -2.01; Ag 0.02 -1.98 2.26; Ag -2.09 2.21 0.08; Ag 2.12 0.13 2.19; Ag 2.10 2.23 0.08; Ag -2.10 0.15 2.23; Ag 0.01 2.20 2.15"}, "path": {"about": "Energies here are r²SCAN's with the quicker settings, over form A, which is the lowest with the final ones. These hops can be repeated without end, and each round advances the guest by 1.45 Å along [1 0 1] on average.", "forms": {"A": {"energy, eV": 0.0, "form": "The guest is on a site of Ag, 0.2 Å from its centre. Empty site: Ag (2.7 Å from the guest)."}, "B": {"energy, eV": 0.23, "form": "The guest is on a site of Ag, 0.02 Å from its centre. Empty site: Ag (5.0 Å from the guest)."}}, "hops": [{"from": "A", "to": "B", "in which": "an atom of Ag moves 2.76 Å", "top, eV": 0.62}, {"from": "B", "to": "A", "in which": "an atom of Ag moves 2.76 Å", "top, eV": 0.62}, {"from": "A", "to": "A", "in which": "the guest moves 2.51 Å", "top, eV": 0.48}]}, "run_times": ["r²SCAN relaxation of the perfect supercell, in our DFT code (108 atoms): 87 s on 16 vCPUs (AMD EPYC).", "r²SCAN single points at the full cutoff, on the fine mesh with a search for lower electronic states, and on the coarse mesh, in our DFT code, 7 runs (107 to 108 atoms): 38 to 52 s each on one H100.", "single points in PBEsol, RPBE, optB86b-vdW, in our DFT code, 4 runs (107 to 108 atoms): 10 to 22 s each on one H100.", "relaxations of a reference crystal or molecule in each functional, in our DFT code, 4 runs (1 to 6 atoms): 12 to 60 s each on 8 vCPUs (AMD EPYC, Intel Xeon).", "a search for forms and paths with the learned potential PET-MAD-S 1.6, which only proposes structures (107 atoms): 315 s on 8 vCPUs (AMD EPYC).", "a stretch of the search for the lowest path, which is many r²SCAN relaxations and elastic bands, in our DFT code (107 atoms): 56 s on one H100.", "a search for single sites' forms with the learned potential PET-MAD-S 1.6, which only proposes structures, 2 runs (107 to 108 atoms): 94 to 145 s each on 4 vCPUs (AMD EPYC, Intel Xeon).", "r²SCAN relaxations of one site, in our DFT code, 2 runs (107 to 108 atoms): 76 to 104 s each on 8 vCPUs (AMD EPYC, AMD EPYC 9755)."]}